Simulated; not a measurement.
{"material": "amorphous Sc₀.₅Si₀.₅O₁.₀₇N₀.₄₆ on GaN", "family": "amorphous insulators on GaN and silicon carbide", "design": {"channel": "GaN", "host": "Si", "guest": "Sc", "share": 0.5, "nitrogen": 0.3}, "what": "one periodic stack of amorphous Sc₀.₅Si₀.₅O₁.₀₇N₀.₄₆ and GaN(0001), with two interfaces", "formula": "Ga120Sc24H18N144O57Si24", "method": "Quenched from the melt with the learned potential PET-MAD, and partly relaxed in r²SCAN with the channel's inner planes held. The barriers use this stack's line-up, HSE06 edges for the channel, and dielectric-dependent PBE0 edges for the vibrating glass. The channel is two mirrored halves, whose backs are capped with hydrogen and face each other across a gap.", "check_against_measurements": {"summary": "Barriers for holes were compared with 18 photoemission values from three groups, mostly of simple oxides on GaN. A change of insulator within one group's values was 0.63 eV off, against 1.03 eV for predicting no change, but among the metal oxides alone it was hardly better than predicting no change. Barriers for electrons failed the same check (1.6 eV off, no better than no change), and oxynitrides, the interface's own dipole and the other properties are unchecked.", "properties": {"barrier for holes": {"bar": "missed, with an error in a change of 0.63 eV, where 0.5 was allowed and predicting no change gives 1.03", "least_change_taken_as_resolved": "0.65 eV"}}, "failed": {"barrier for electrons": "an error in a change of 1.63 eV, against a bar of 0.50 and 1.60 for predicting no change"}}, "known_limit": "Against 12 measured cases on GaN and SiC, ten of this method's conduction edges were within about 0.8 eV, as often high as low. MgO's was about 3 eV too low, and that of an oxide of Al and Ti 1.5 eV too high. So a change in the barrier for electrons between insulators was no better than predicting none.", "caveats": ["By our own rule, a cell is partly crystallised if its cations' strongest Bragg peak is over half a perfect crystal's. Glassy ones have 0.15 to 0.4 of it, and some lie between.", "The hybrid's gaps of these glasses can miss those of real films by about 2 eV either way. Silica's is 9.9 eV against a measured 8.9 (Afanas'ev and Stesmans, 2000), and MgO's barriers on GaN are 2.3 eV for holes and 0.1 for electrons, against a measured 1.2 and 2.8 (Supardan and colleagues, 2019)."], "against_photoemission": "This very pair wasn't compared. In the check's SiO₂ on GaN, the barrier for holes is within 0.1 eV of the median of 2 series of measurements (whose values span 1.2 eV). Nitrogen moves the valence edge, and this design may miss by another amount.", "quench_ps": 13.8, "partly_crystallised": false, "strongest_bragg_peak_of_the_cations": 0.195, "barriers_ev": {"electrons": 1.801, "holes": 0.672}, "r2scan_gap_at_one_k_point_ev": 2.138, "largest_force_left_ev_angstrom": 0.071, "structure_from_learned_potential": {"lattice_angstrom": [[9.567, 5.524, 0.0], [-9.567, 5.524, 0.0], [0.0, 0.0, 46.04]], "sites_fractional": [["Ga", 0.9975, 0.4971, 0.6062], ["Ga", 0.1637, 0.8283, 0.6108], ["Ga", 0.9977, 0.994, 0.6109], ["Ga", 0.1631, 0.3292, 0.6098], ["Ga", 0.3318, 0.6644, 0.6065], ["Ga", 0.3313, 0.1657, 0.6131], ["Ga", 0.4861, 0.4954, 0.6125], ["Ga", 0.6635, 0.8288, 0.6098], ["Ga", 0.5004, 0.0014, 0.6075], ["Ga", 0.6602, 0.3391, 0.6097], ["Ga", 0.8279, 0.6636, 0.6101], ["Ga", 0.8288, 0.1696, 0.6044], ["N", 0.1644, 0.6661, 0.5937], ["N", 0.3305, 0.9987, 0.5971], ["N", 0.1629, 0.16, 0.5964], ["N", 0.3271, 0.4953, 0.5949], ["N", 0.5012, 0.8346, 0.5955], ["N", 0.4915, 0.3337, 0.5963], ["N", 0.6578, 0.6613, 0.5959], ["N", 0.8309, 0.9983, 0.5972], ["N", 0.6609, 0.1696, 0.5935], ["N", 0.8304, 0.4987, 0.5952], ["N", 0.9978, 0.8298, 0.596], ["N", 1.0, 0.3314, 0.5937], ["Ga", 0.1665, 0.6675, 0.5522], ["Ga", 0.3322, 0.0004, 0.5538], ["Ga", 0.1666, 0.1654, 0.5539], ["Ga", 0.3333, 0.4987, 0.5529], ["Ga", 0.5009, 0.8338, 0.5527], ["Ga", 0.4981, 0.3335, 0.5539], ["Ga", 0.6647, 0.6648, 0.5536], ["Ga", 0.8336, 0.9987, 0.5532], ["Ga", 0.6652, 0.1676, 0.5519], ["Ga", 0.8324, 0.4998, 0.5529], ["Ga", 0.9998, 0.8326, 0.5536], ["Ga", 0.0017, 0.334, 0.5519], ["N", 0.0, 0.5, 0.5391], ["N", 0.1667, 0.8333, 0.5391], ["N", 0.0, 0.0, 0.5391], ["N", 0.1667, 0.3333, 0.5391], ["N", 0.3333, 0.6667, 0.5391], ["N", 0.3333, 0.1667, 0.5391], ["N", 0.5, 0.5, 0.5391], ["N", 0.6667, 0.8333, 0.5391], ["N", 0.5, 0.0, 0.5391], ["N", 0.6667, 0.3333, 0.5391], ["N", 0.8333, 0.6667, 0.5391], ["N", 0.8333, 0.1667, 0.5391], ["Ga", 0.0, 0.5, 0.4966], ["Ga", 0.1667, 0.8333, 0.4966], ["Ga", 0.0, 0.0, 0.4966], ["Ga", 0.1667, 0.3333, 0.4966], ["Ga", 0.3333, 0.6667, 0.4966], ["Ga", 0.3333, 0.1667, 0.4966], ["Ga", 0.5, 0.5, 0.4966], ["Ga", 0.6667, 0.8333, 0.4966], ["Ga", 0.5, 0.0, 0.4966], ["Ga", 0.6667, 0.3333, 0.4966], ["Ga", 0.8333, 0.6667, 0.4966], ["Ga", 0.8333, 0.1667, 0.4966], ["N", 0.1667, 0.6667, 0.4827], ["N", 0.3333, 1.0, 0.4827], ["N", 0.1667, 0.1667, 0.4827], ["N", 0.3333, 0.5, 0.4827], ["N", 0.5, 0.8333, 0.4827], ["N", 0.5, 0.3333, 0.4827], ["N", 0.6667, 0.6667, 0.4827], ["N", 0.8333, 1.0, 0.4827], ["N", 0.6667, 0.1667, 0.4827], ["N", 0.8333, 0.5, 0.4827], ["N", 0.0, 0.8333, 0.4827], ["N", 1.0, 0.3333, 0.4827], ["Ga", 0.1667, 0.6667, 0.4402], ["Ga", 0.3333, 1.0, 0.4402], ["Ga", 0.1667, 0.1667, 0.4402], ["Ga", 0.3333, 0.5, 0.4402], ["Ga", 0.5, 0.8333, 0.4402], ["Ga", 0.5, 0.3333, 0.4402], ["Ga", 0.6667, 0.6667, 0.4402], ["Ga", 0.8333, 1.0, 0.4402], ["Ga", 0.6667, 0.1667, 0.4402], ["Ga", 0.8333, 0.5, 0.4402], ["Ga", 0.0, 0.8333, 0.4402], ["Ga", 1.0, 0.3333, 0.4402], ["N", 0.0, 0.5, 0.4263], ["N", 0.1667, 0.8333, 0.4263], ["N", 0.0, 0.0, 0.4263], ["N", 0.1667, 0.3333, 0.4263], ["N", 0.3333, 0.6667, 0.4263], ["N", 0.3333, 0.1667, 0.4263], ["N", 0.5, 0.5, 0.4263], ["N", 0.6667, 0.8333, 0.4263], ["N", 0.5, 0.0, 0.4263], ["N", 0.6667, 0.3333, 0.4263], ["N", 0.8333, 0.6667, 0.4263], ["N", 0.8333, 0.1667, 0.4263], ["Ga", 0.0, 0.5, 0.3838], ["Ga", 0.1667, 0.8333, 0.3838], ["Ga", 0.0, 0.0, 0.3838], ["Ga", 0.1667, 0.3333, 0.3838], ["Ga", 0.3333, 0.6667, 0.3838], ["Ga", 0.3333, 0.1667, 0.3838], ["Ga", 0.5, 0.5, 0.3838], ["Ga", 0.6667, 0.8333, 0.3838], ["Ga", 0.5, 0.0, 0.3838], ["Ga", 0.6667, 0.3333, 0.3838], ["Ga", 0.8333, 0.6667, 0.3838], ["Ga", 0.8333, 0.1667, 0.3838], ["N", 0.1667, 0.6667, 0.3699], ["N", 0.3333, 1.0, 0.3699], ["N", 0.1667, 0.1667, 0.3699], ["N", 0.3333, 0.5, 0.3699], ["N", 0.5, 0.8333, 0.3699], ["N", 0.5, 0.3333, 0.3699], ["N", 0.6667, 0.6667, 0.3699], ["N", 0.8333, 1.0, 0.3699], ["N", 0.6667, 0.1667, 0.3699], ["N", 0.8333, 0.5, 0.3699], ["N", 0.0, 0.8333, 0.3699], ["N", 1.0, 0.3333, 0.3699], ["H", 0.3333, 1.0, 0.3477], ["H", 0.1667, 0.1667, 0.3477], ["H", 0.3333, 0.5, 0.3477], ["H", 0.5, 0.8333, 0.3477], ["H", 0.6667, 0.6667, 0.3477], ["H", 0.6667, 0.1667, 0.3477], ["H", 0.8333, 0.5, 0.3477], ["H", 0.0, 0.8333, 0.3477], ["H", 1.0, 0.3333, 0.3477], ["Ga", 0.007, 0.5027, 0.0025], ["Ga", 0.166, 0.8317, 0.9977], ["Ga", 0.0022, 1.0, 0.9995], ["Ga", 0.1694, 0.3354, 0.9998], ["Ga", 0.3383, 0.6724, 0.0017], ["Ga", 0.3365, 0.1699, 0.0016], ["Ga", 0.5037, 0.5033, 0.9995], ["Ga", 0.6639, 0.8345, 0.9952], ["Ga", 0.4953, 0.0035, 0.9993], ["Ga", 0.6689, 0.3377, 0.0027], ["Ga", 0.8338, 0.6683, 0.0021], ["Ga", 0.838, 0.1718, 0.9997], ["N", 0.1712, 0.6711, 0.0153], ["N", 0.3286, 0.9989, 0.0139], ["N", 0.1677, 0.168, 0.0139], ["N", 0.337, 0.5027, 0.013], ["N", 0.5041, 0.8413, 0.0132], ["N", 0.5016, 0.3368, 0.0149], ["N", 0.6676, 0.6721, 0.0135], ["N", 0.8329, 0.0002, 0.0114], ["N", 0.6673, 0.1679, 0.0132], ["N", 0.8386, 0.5028, 0.0147], ["N", 0.0014, 0.8338, 0.0138], ["N", 0.0036, 0.3341, 0.0149], ["Ga", 0.1677, 0.6681, 0.0569], ["Ga", 0.3322, 0.9989, 0.0562], ["Ga", 0.1664, 0.1666, 0.0564], ["Ga", 0.3339, 0.5, 0.0561], ["Ga", 0.5017, 0.835, 0.0558], ["Ga", 0.4999, 0.334, 0.057], ["Ga", 0.6664, 0.6681, 0.056], ["Ga", 0.8326, 0.9991, 0.0551], ["Ga", 0.6668, 0.1661, 0.0562], ["Ga", 0.8345, 0.5008, 0.0571], ["Ga", 0.0012, 0.8338, 0.0563], ["Ga", 0.0006, 0.3331, 0.0569], ["N", 0.0, 0.5, 0.0703], ["N", 0.1667, 0.8333, 0.0703], ["N", 0.0, 0.0, 0.0703], ["N", 0.1667, 0.3333, 0.0703], ["N", 0.3333, 0.6667, 0.0703], ["N", 0.3333, 0.1667, 0.0703], ["N", 0.5, 0.5, 0.0703], ["N", 0.6667, 0.8333, 0.0703], ["N", 0.5, 0.0, 0.0703], ["N", 0.6667, 0.3333, 0.0703], ["N", 0.8333, 0.6667, 0.0703], ["N", 0.8333, 0.1667, 0.0703], ["Ga", 0.0, 0.5, 0.1128], ["Ga", 0.1667, 0.8333, 0.1128], ["Ga", 0.0, 0.0, 0.1128], ["Ga", 0.1667, 0.3333, 0.1128], ["Ga", 0.3333, 0.6667, 0.1128], ["Ga", 0.3333, 0.1667, 0.1128], ["Ga", 0.5, 0.5, 0.1128], ["Ga", 0.6667, 0.8333, 0.1128], ["Ga", 0.5, 0.0, 0.1128], ["Ga", 0.6667, 0.3333, 0.1128], ["Ga", 0.8333, 0.6667, 0.1128], ["Ga", 0.8333, 0.1667, 0.1128], ["N", 0.1667, 0.6667, 0.1267], ["N", 0.3333, 1.0, 0.1267], ["N", 0.1667, 0.1667, 0.1267], ["N", 0.3333, 0.5, 0.1267], ["N", 0.5, 0.8333, 0.1267], ["N", 0.5, 0.3333, 0.1267], ["N", 0.6667, 0.6667, 0.1267], ["N", 0.8333, 1.0, 0.1267], ["N", 0.6667, 0.1667, 0.1267], ["N", 0.8333, 0.5, 0.1267], ["N", 0.0, 0.8333, 0.1267], ["N", 1.0, 0.3333, 0.1267], ["Ga", 0.1667, 0.6667, 0.1692], ["Ga", 0.3333, 1.0, 0.1692], ["Ga", 0.1667, 0.1667, 0.1692], ["Ga", 0.3333, 0.5, 0.1692], ["Ga", 0.5, 0.8333, 0.1692], ["Ga", 0.5, 0.3333, 0.1692], ["Ga", 0.6667, 0.6667, 0.1692], ["Ga", 0.8333, 1.0, 0.1692], ["Ga", 0.6667, 0.1667, 0.1692], ["Ga", 0.8333, 0.5, 0.1692], ["Ga", 0.0, 0.8333, 0.1692], ["Ga", 1.0, 0.3333, 0.1692], ["N", 0.0, 0.5, 0.1831], ["N", 0.1667, 0.8333, 0.1831], ["N", 0.0, 0.0, 0.1831], ["N", 0.1667, 0.3333, 0.1831], ["N", 0.3333, 0.6667, 0.1831], ["N", 0.3333, 0.1667, 0.1831], ["N", 0.5, 0.5, 0.1831], ["N", 0.6667, 0.8333, 0.1831], ["N", 0.5, 0.0, 0.1831], ["N", 0.6667, 0.3333, 0.1831], ["N", 0.8333, 0.6667, 0.1831], ["N", 0.8333, 0.1667, 0.1831], ["Ga", 0.0, 0.5, 0.2256], ["Ga", 0.1667, 0.8333, 0.2256], ["Ga", 0.0, 0.0, 0.2256], ["Ga", 0.1667, 0.3333, 0.2256], ["Ga", 0.3333, 0.6667, 0.2256], ["Ga", 0.3333, 0.1667, 0.2256], ["Ga", 0.5, 0.5, 0.2256], ["Ga", 0.6667, 0.8333, 0.2256], ["Ga", 0.5, 0.0, 0.2256], ["Ga", 0.6667, 0.3333, 0.2256], ["Ga", 0.8333, 0.6667, 0.2256], ["Ga", 0.8333, 0.1667, 0.2256], ["N", 0.1667, 0.6667, 0.2395], ["N", 0.3333, 1.0, 0.2395], ["N", 0.1667, 0.1667, 0.2395], ["N", 0.3333, 0.5, 0.2395], ["N", 0.5, 0.8333, 0.2395], ["N", 0.5, 0.3333, 0.2395], ["N", 0.6667, 0.6667, 0.2395], ["N", 0.8333, 1.0, 0.2395], ["N", 0.6667, 0.1667, 0.2395], ["N", 0.8333, 0.5, 0.2395], ["N", 0.0, 0.8333, 0.2395], ["N", 1.0, 0.3333, 0.2395], ["H", 0.3333, 1.0, 0.2617], ["H", 0.1667, 0.1667, 0.2617], ["H", 0.3333, 0.5, 0.2617], ["H", 0.5, 0.8333, 0.2617], ["H", 0.6667, 0.6667, 0.2617], ["H", 0.6667, 0.1667, 0.2617], ["H", 0.8333, 0.5, 0.2617], ["H", 0.0, 0.8333, 0.2617], ["H", 1.0, 0.3333, 0.2617], ["Si", 0.6696, 0.1941, 0.6582], ["O", 0.6138, 0.119, 0.7567], ["Si", 0.1789, 0.6622, 0.9488], ["O", 0.1591, 0.8977, 0.7068], ["Si", 0.4709, 0.7868, 0.7221], ["N", 0.1058, 0.6771, 0.7962], ["N", 0.4557, 0.8687, 0.8985], ["O", 0.8753, 0.4009, 0.9162], ["O", 0.9054, 0.8854, 0.9006], ["N", 0.6888, 0.5013, 0.9119], ["O", 0.0577, 0.5132, 0.9633], ["O", 0.1088, 0.1305, 0.6917], ["Sc", 0.4436, 0.1904, 0.7499], ["O", 0.8159, 0.4483, 0.8632], ["O", 0.4344, 0.869, 0.6968], ["Si", 0.1626, 0.2529, 0.8419], ["Si", 0.7271, 0.7631, 0.7225], ["Sc", 0.878, 0.0532, 0.8838], ["O", 0.3082, 0.5431, 0.7785], ["Sc", 0.4827, 0.7301, 0.9275], ["N", 0.4911, 0.5165, 0.6552], ["N", 0.5131, 0.6332, 0.8266], ["O", 0.3623, 0.9982, 0.7711], ["O", 0.3274, 0.688, 0.8531], ["O", 0.7224, 0.6872, 0.7524], ["Sc", 0.1558, 0.1535, 0.9372], ["O", 0.8612, 0.078, 0.6807], ["Sc", 0.2081, 0.5566, 0.816], ["O", 0.419, 0.1368, 0.7085], ["O", 0.2695, 0.9461, 0.8608], ["O", 0.1703, 0.9874, 0.8091], ["N", 0.3392, 0.3481, 0.6991], ["Sc", 0.513, 0.3154, 0.6832], ["Sc", 0.398, 0.4356, 0.8011], ["O", 0.225, 0.1482, 0.8558], ["O", 0.9387, 0.3744, 0.7081], ["Sc", 0.6928, 0.4722, 0.836], ["N", 0.6399, 0.3213, 0.6506], ["O", 0.8546, 0.2175, 0.9603], ["N", 0.4777, 0.5896, 0.891], ["Sc", 0.701, 0.5105, 0.7667], ["O", 0.682, 0.1638, 0.6925], ["O", 0.9817, 0.9483, 0.6517], ["N", 0.3267, 0.1673, 0.6549], ["Sc", 0.7145, 0.2362, 0.9364], ["N", 0.1496, 0.7952, 0.9567], ["O", 0.5502, 0.082, 0.8608], ["Si", 0.2496, 0.2739, 0.7328], ["O", 0.1899, 0.247, 0.8066], ["O", 0.1899, 0.6194, 0.9152], ["N", 0.3821, 0.6051, 0.7193], ["Sc", 0.9845, 0.8062, 0.9369], ["O", 0.1638, 0.3176, 0.9597], ["Sc", 0.748, 0.2779, 0.7311], ["O", 0.3473, 0.1829, 0.9609], ["O", 0.6773, 0.3703, 0.9622], ["Si", 0.1772, 0.6483, 0.6575], ["O", 0.3216, 0.6655, 0.646], ["Si", 0.5961, 0.5343, 0.8855], ["Si", 0.4451, 0.5288, 0.6933], ["Sc", 0.205, 0.7969, 0.7609], ["O", 0.3315, 0.6862, 0.9611], ["O", 0.5339, 0.9385, 0.8034], ["O", 0.9403, 0.6153, 0.7076], ["O", 0.1656, 0.6056, 0.6915], ["Si", 0.0697, 0.9379, 0.7293], ["Si", 0.6736, 0.5079, 0.9482], ["O", 0.0022, 0.1686, 0.8514], ["Sc", 0.5287, 0.8929, 0.8447], ["N", 0.991, 0.851, 0.8477], ["O", 0.8153, 0.2168, 0.6432], ["N", 0.2647, 0.4285, 0.8444], ["N", 0.9083, 0.8771, 0.7092], ["Sc", 0.2492, 0.7688, 0.8849], ["O", 0.2661, 0.0622, 0.9152], ["Sc", 0.985, 0.3048, 0.6697], ["Si", 0.6596, 0.6555, 0.6616], ["Si", 0.8996, 0.7654, 0.8775], ["O", 0.4225, 0.8263, 0.7531], ["O", 0.033, 0.195, 0.9116], ["O", 0.0325, 0.4136, 0.7983], ["Si", 0.4991, 0.9766, 0.7727], ["O", 0.3794, 0.34, 0.7564], ["O", 0.8543, 0.4495, 0.7643], ["Sc", 0.6442, 0.953, 0.6806], ["O", 0.0457, 0.8387, 0.7578], ["Sc", 0.4151, 0.1627, 0.8753], ["O", 0.7959, 0.6185, 0.8053], ["O", 0.7288, 0.0981, 0.9042], ["Sc", 0.0241, 0.3447, 0.9353], ["N", 0.646, 0.86, 0.7194], ["O", 0.0238, 0.9869, 0.9595], ["O", 0.8182, 0.6491, 0.9606], ["Sc", 0.7324, 0.7804, 0.8275], ["O", 0.5575, 0.3892, 0.7978], ["N", 0.5251, 0.1598, 0.912], ["Si", 0.0118, 0.5191, 0.7778], ["O", 0.8911, 0.908, 0.7971], ["N", 0.122, 0.574, 0.7456], ["Sc", 0.0707, 0.0681, 0.7862], ["Sc", 0.328, 0.9771, 0.6801], ["O", 0.0348, 0.5015, 0.6462], ["O", 0.714, 0.9196, 0.8533], ["Sc", 0.9764, 0.7539, 0.6757], ["Si", 0.0317, 0.5435, 0.713], ["O", 0.5358, 0.5078, 0.9597], ["Si", 0.4058, 0.5807, 0.857], ["N", 0.1633, 0.7951, 0.6521], ["N", 0.1603, 0.1027, 0.7438], ["N", 0.1509, 0.3069, 0.6504], ["Si", 0.8459, 0.5077, 0.8963], ["O", 0.4825, 0.0431, 0.9601], ["O", 0.6597, 0.8071, 0.6519], ["N", 0.6287, 0.6249, 0.6985], ["O", 0.6289, 0.817, 0.9561], ["N", 0.7342, 0.6511, 0.8635], ["Si", 0.9549, 0.0059, 0.682], ["Si", 0.1579, 0.9784, 0.8444], ["Si", 0.3969, 0.0978, 0.9388], ["Si", 0.2343, 0.2396, 0.6692], ["O", 0.1599, 0.3538, 0.7374], ["O", 0.6253, 0.3581, 0.7319], ["N", 0.8027, 0.656, 0.6502], ["Si", 0.566, 0.0423, 0.895], ["Sc", 0.9838, 0.7827, 0.8029], ["O", 0.5218, 0.382, 0.8658], ["Si", 0.2482, 0.5204, 0.7452], ["O", 0.5427, 0.0315, 0.6487], ["N", 0.9709, 0.6839, 0.898]]}, "structure_after_r2scan": {"lattice_angstrom": [[9.567, 5.524, 0.0], [-9.567, 5.524, 0.0], [0.0, 0.0, 46.04]], "sites_fractional": [["Ga", 0.9995, 0.4976, 0.6065], ["Ga", 0.165, 0.8289, 0.6109], ["Ga", 0.9997, 0.9948, 0.611], ["Ga", 0.165, 0.3291, 0.6102], ["Ga", 0.3334, 0.6649, 0.6066], ["Ga", 0.3333, 0.1664, 0.6132], ["Ga", 0.4888, 0.4967, 0.6126], ["Ga", 0.6655, 0.8298, 0.6098], ["Ga", 0.5019, 0.002, 0.6078], ["Ga", 0.6618, 0.3395, 0.61], ["Ga", 0.8304, 0.6645, 0.6103], ["Ga", 0.8301, 0.1698, 0.6045], ["N", 0.1661, 0.6665, 0.5938], ["N", 0.3323, 0.9991, 0.5972], ["N", 0.1648, 0.1607, 0.5964], ["N", 0.3291, 0.496, 0.5951], ["N", 0.5029, 0.8352, 0.5956], ["N", 0.4937, 0.3348, 0.5964], ["N", 0.66, 0.6623, 0.596], ["N", 0.8327, 0.999, 0.5971], ["N", 0.6624, 0.1702, 0.5936], ["N", 0.8324, 0.4994, 0.5954], ["N", 0.9994, 0.8308, 0.596], ["N", 0.0016, 0.3318, 0.594], ["Ga", 0.1667, 0.6675, 0.5523], ["Ga", 0.3324, 0.0004, 0.554], ["Ga", 0.1669, 0.1656, 0.554], ["Ga", 0.3334, 0.4986, 0.5531], ["Ga", 0.501, 0.834, 0.5528], ["Ga", 0.4984, 0.3336, 0.554], ["Ga", 0.665, 0.665, 0.5537], ["Ga", 0.8338, 0.9988, 0.5533], ["Ga", 0.6653, 0.1678, 0.552], ["Ga", 0.8326, 0.4999, 0.5531], ["Ga", 0.0001, 0.8328, 0.5536], ["Ga", 0.0019, 0.3341, 0.5522], ["N", 0.0, 0.5, 0.5391], ["N", 0.1667, 0.8333, 0.5391], ["N", 0.0, 0.0, 0.5391], ["N", 0.1667, 0.3333, 0.5391], ["N", 0.3333, 0.6667, 0.5391], ["N", 0.3333, 0.1667, 0.5391], ["N", 0.5, 0.5, 0.5391], ["N", 0.6667, 0.8333, 0.5391], ["N", 0.5, 0.0, 0.5391], ["N", 0.6667, 0.3333, 0.5391], ["N", 0.8333, 0.6667, 0.5391], ["N", 0.8333, 0.1667, 0.5391], ["Ga", 0.0, 0.5, 0.4966], ["Ga", 0.1667, 0.8333, 0.4966], ["Ga", 0.0, 0.0, 0.4966], ["Ga", 0.1667, 0.3333, 0.4966], ["Ga", 0.3333, 0.6667, 0.4966], ["Ga", 0.3333, 0.1667, 0.4966], ["Ga", 0.5, 0.5, 0.4966], ["Ga", 0.6667, 0.8333, 0.4966], ["Ga", 0.5, 0.0, 0.4966], ["Ga", 0.6667, 0.3333, 0.4966], ["Ga", 0.8333, 0.6667, 0.4966], ["Ga", 0.8333, 0.1667, 0.4966], ["N", 0.1667, 0.6667, 0.4827], ["N", 0.3333, 1.0, 0.4827], ["N", 0.1667, 0.1667, 0.4827], ["N", 0.3333, 0.5, 0.4827], ["N", 0.5, 0.8333, 0.4827], ["N", 0.5, 0.3333, 0.4827], ["N", 0.6667, 0.6667, 0.4827], ["N", 0.8333, 1.0, 0.4827], ["N", 0.6667, 0.1667, 0.4827], ["N", 0.8333, 0.5, 0.4827], ["N", 0.0, 0.8333, 0.4827], ["N", 1.0, 0.3333, 0.4827], ["Ga", 0.1667, 0.6667, 0.4402], ["Ga", 0.3333, 1.0, 0.4402], ["Ga", 0.1667, 0.1667, 0.4402], ["Ga", 0.3333, 0.5, 0.4402], ["Ga", 0.5, 0.8333, 0.4402], ["Ga", 0.5, 0.3333, 0.4402], ["Ga", 0.6667, 0.6667, 0.4402], ["Ga", 0.8333, 1.0, 0.4402], ["Ga", 0.6667, 0.1667, 0.4402], ["Ga", 0.8333, 0.5, 0.4402], ["Ga", 0.0, 0.8333, 0.4402], ["Ga", 1.0, 0.3333, 0.4402], ["N", 0.0, 0.5, 0.4263], ["N", 0.1667, 0.8333, 0.4263], ["N", 0.0, 0.0, 0.4263], ["N", 0.1667, 0.3333, 0.4263], ["N", 0.3333, 0.6667, 0.4263], ["N", 0.3333, 0.1667, 0.4263], ["N", 0.5, 0.5, 0.4263], ["N", 0.6667, 0.8333, 0.4263], ["N", 0.5, 0.0, 0.4263], ["N", 0.6667, 0.3333, 0.4263], ["N", 0.8333, 0.6667, 0.4263], ["N", 0.8333, 0.1667, 0.4263], ["Ga", 0.0, 0.5, 0.3838], ["Ga", 0.1667, 0.8333, 0.3838], ["Ga", 0.0, 0.0, 0.3838], ["Ga", 0.1667, 0.3333, 0.3838], ["Ga", 0.3333, 0.6667, 0.3838], ["Ga", 0.3333, 0.1667, 0.3838], ["Ga", 0.5, 0.5, 0.3838], ["Ga", 0.6667, 0.8333, 0.3838], ["Ga", 0.5, 0.0, 0.3838], ["Ga", 0.6667, 0.3333, 0.3838], ["Ga", 0.8333, 0.6667, 0.3838], ["Ga", 0.8333, 0.1667, 0.3838], ["N", 0.1667, 0.6667, 0.3699], ["N", 0.3333, 1.0, 0.3699], ["N", 0.1667, 0.1667, 0.3699], ["N", 0.3333, 0.5, 0.3699], ["N", 0.5, 0.8333, 0.3699], ["N", 0.5, 0.3333, 0.3699], ["N", 0.6667, 0.6667, 0.3699], ["N", 0.8333, 1.0, 0.3699], ["N", 0.6667, 0.1667, 0.3699], ["N", 0.8333, 0.5, 0.3699], ["N", 0.0, 0.8333, 0.3699], ["N", 1.0, 0.3333, 0.3699], ["H", 0.3333, 1.0, 0.3477], ["H", 0.1667, 0.1667, 0.3477], ["H", 0.3333, 0.5, 0.3477], ["H", 0.5, 0.8333, 0.3477], ["H", 0.6667, 0.6667, 0.3477], ["H", 0.6667, 0.1667, 0.3477], ["H", 0.8333, 0.5, 0.3477], ["H", 0.0, 0.8333, 0.3477], ["H", 1.0, 0.3333, 0.3477], ["Ga", 0.0069, 0.5006, 0.0027], ["Ga", 0.1658, 0.8275, 0.9989], ["Ga", 0.0016, 0.9988, 0.0], ["Ga", 0.168, 0.3332, 0.9999], ["Ga", 0.3389, 0.6704, 0.002], ["Ga", 0.3361, 0.1695, 0.0005], ["Ga", 0.505, 0.5033, 0.9991], ["Ga", 0.6645, 0.834, 0.9955], ["Ga", 0.4945, 0.0021, 0.9992], ["Ga", 0.669, 0.3376, 0.0024], ["Ga", 0.8353, 0.6686, 0.0012], ["Ga", 0.8358, 0.1704, 0.9996], ["N", 0.1718, 0.6675, 0.0159], ["N", 0.3288, 0.9992, 0.0138], ["N", 0.1684, 0.1668, 0.014], ["N", 0.3374, 0.5006, 0.013], ["N", 0.5039, 0.8404, 0.0133], ["N", 0.5013, 0.336, 0.0145], ["N", 0.6689, 0.6715, 0.0135], ["N", 0.8327, 0.0002, 0.0117], ["N", 0.6658, 0.1673, 0.0132], ["N", 0.8391, 0.5026, 0.0145], ["N", 0.0016, 0.8326, 0.0141], ["N", 0.0022, 0.3317, 0.015], ["Ga", 0.1676, 0.6676, 0.0572], ["Ga", 0.3324, 0.9994, 0.0561], ["Ga", 0.1668, 0.1665, 0.0562], ["Ga", 0.3339, 0.4997, 0.056], ["Ga", 0.5016, 0.8351, 0.0558], ["Ga", 0.4995, 0.3338, 0.0566], ["Ga", 0.6668, 0.6681, 0.0558], ["Ga", 0.8325, 0.9992, 0.0551], ["Ga", 0.6664, 0.1661, 0.0561], ["Ga", 0.8345, 0.5009, 0.0569], ["Ga", 0.0007, 0.8333, 0.0563], ["Ga", 0.0003, 0.3327, 0.0568], ["N", 0.0, 0.5, 0.0703], ["N", 0.1667, 0.8333, 0.0703], ["N", 0.0, 0.0, 0.0703], ["N", 0.1667, 0.3333, 0.0703], ["N", 0.3333, 0.6667, 0.0703], ["N", 0.3333, 0.1667, 0.0703], ["N", 0.5, 0.5, 0.0703], ["N", 0.6667, 0.8333, 0.0703], ["N", 0.5, 0.0, 0.0703], ["N", 0.6667, 0.3333, 0.0703], ["N", 0.8333, 0.6667, 0.0703], ["N", 0.8333, 0.1667, 0.0703], ["Ga", 0.0, 0.5, 0.1128], ["Ga", 0.1667, 0.8333, 0.1128], ["Ga", 0.0, 0.0, 0.1128], ["Ga", 0.1667, 0.3333, 0.1128], ["Ga", 0.3333, 0.6667, 0.1128], ["Ga", 0.3333, 0.1667, 0.1128], ["Ga", 0.5, 0.5, 0.1128], ["Ga", 0.6667, 0.8333, 0.1128], ["Ga", 0.5, 0.0, 0.1128], ["Ga", 0.6667, 0.3333, 0.1128], ["Ga", 0.8333, 0.6667, 0.1128], ["Ga", 0.8333, 0.1667, 0.1128], ["N", 0.1667, 0.6667, 0.1267], ["N", 0.3333, 1.0, 0.1267], ["N", 0.1667, 0.1667, 0.1267], ["N", 0.3333, 0.5, 0.1267], ["N", 0.5, 0.8333, 0.1267], ["N", 0.5, 0.3333, 0.1267], ["N", 0.6667, 0.6667, 0.1267], ["N", 0.8333, 1.0, 0.1267], ["N", 0.6667, 0.1667, 0.1267], ["N", 0.8333, 0.5, 0.1267], ["N", 0.0, 0.8333, 0.1267], ["N", 1.0, 0.3333, 0.1267], ["Ga", 0.1667, 0.6667, 0.1692], ["Ga", 0.3333, 1.0, 0.1692], ["Ga", 0.1667, 0.1667, 0.1692], ["Ga", 0.3333, 0.5, 0.1692], ["Ga", 0.5, 0.8333, 0.1692], ["Ga", 0.5, 0.3333, 0.1692], ["Ga", 0.6667, 0.6667, 0.1692], ["Ga", 0.8333, 1.0, 0.1692], ["Ga", 0.6667, 0.1667, 0.1692], ["Ga", 0.8333, 0.5, 0.1692], ["Ga", 0.0, 0.8333, 0.1692], ["Ga", 1.0, 0.3333, 0.1692], ["N", 0.0, 0.5, 0.1831], ["N", 0.1667, 0.8333, 0.1831], ["N", 0.0, 0.0, 0.1831], ["N", 0.1667, 0.3333, 0.1831], ["N", 0.3333, 0.6667, 0.1831], ["N", 0.3333, 0.1667, 0.1831], ["N", 0.5, 0.5, 0.1831], ["N", 0.6667, 0.8333, 0.1831], ["N", 0.5, 0.0, 0.1831], ["N", 0.6667, 0.3333, 0.1831], ["N", 0.8333, 0.6667, 0.1831], ["N", 0.8333, 0.1667, 0.1831], ["Ga", 0.0, 0.5, 0.2256], ["Ga", 0.1667, 0.8333, 0.2256], ["Ga", 0.0, 0.0, 0.2256], ["Ga", 0.1667, 0.3333, 0.2256], ["Ga", 0.3333, 0.6667, 0.2256], ["Ga", 0.3333, 0.1667, 0.2256], ["Ga", 0.5, 0.5, 0.2256], ["Ga", 0.6667, 0.8333, 0.2256], ["Ga", 0.5, 0.0, 0.2256], ["Ga", 0.6667, 0.3333, 0.2256], ["Ga", 0.8333, 0.6667, 0.2256], ["Ga", 0.8333, 0.1667, 0.2256], ["N", 0.1667, 0.6667, 0.2395], ["N", 0.3333, 1.0, 0.2395], ["N", 0.1667, 0.1667, 0.2395], ["N", 0.3333, 0.5, 0.2395], ["N", 0.5, 0.8333, 0.2395], ["N", 0.5, 0.3333, 0.2395], ["N", 0.6667, 0.6667, 0.2395], ["N", 0.8333, 1.0, 0.2395], ["N", 0.6667, 0.1667, 0.2395], ["N", 0.8333, 0.5, 0.2395], ["N", 0.0, 0.8333, 0.2395], ["N", 1.0, 0.3333, 0.2395], ["H", 0.3333, 1.0, 0.2617], ["H", 0.1667, 0.1667, 0.2617], ["H", 0.3333, 0.5, 0.2617], ["H", 0.5, 0.8333, 0.2617], ["H", 0.6667, 0.6667, 0.2617], ["H", 0.6667, 0.1667, 0.2617], ["H", 0.8333, 0.5, 0.2617], ["H", 0.0, 0.8333, 0.2617], ["H", 1.0, 0.3333, 0.2617], ["Si", 0.6727, 0.196, 0.6586], ["O", 0.6176, 0.122, 0.7572], ["Si", 0.1803, 0.6536, 0.9495], ["O", 0.1683, 0.8966, 0.7086], ["Si", 0.4771, 0.7904, 0.7223], ["N", 0.1141, 0.6814, 0.7953], ["N", 0.4566, 0.8615, 0.8987], ["O", 0.8735, 0.3986, 0.917], ["O", 0.9116, 0.8897, 0.9002], ["N", 0.6914, 0.4991, 0.9117], ["O", 0.0605, 0.5046, 0.964], ["O", 0.1177, 0.1304, 0.692], ["Sc", 0.4487, 0.1916, 0.7501], ["O", 0.8217, 0.4473, 0.864], ["O", 0.4418, 0.8732, 0.697], ["Si", 0.1728, 0.2548, 0.842], ["Si", 0.7334, 0.7671, 0.7226], ["Sc", 0.8797, 0.0531, 0.8833], ["O", 0.3166, 0.5457, 0.7784], ["Sc", 0.486, 0.7256, 0.9281], ["N", 0.4964, 0.52, 0.6551], ["N", 0.5175, 0.6492, 0.8277], ["O", 0.366, 0.9997, 0.7714], ["O", 0.3237, 0.6831, 0.8544], ["O", 0.7291, 0.6921, 0.7526], ["Sc", 0.1489, 0.1461, 0.9373], ["O", 0.8689, 0.0819, 0.6818], ["Sc", 0.2185, 0.5635, 0.8159], ["O", 0.4244, 0.1397, 0.7085], ["O", 0.2771, 0.9492, 0.8619], ["O", 0.1782, 0.991, 0.8103], ["N", 0.3465, 0.3517, 0.6992], ["Sc", 0.5244, 0.3219, 0.6844], ["Sc", 0.4054, 0.4399, 0.8015], ["O", 0.2361, 0.1516, 0.8567], ["O", 0.944, 0.3757, 0.7083], ["Sc", 0.7075, 0.4786, 0.8357], ["N", 0.6458, 0.3251, 0.651], ["O", 0.8434, 0.2141, 0.9604], ["N", 0.4818, 0.5868, 0.8913], ["Sc", 0.7097, 0.5156, 0.7668], ["O", 0.686, 0.1667, 0.6928], ["O", 0.9867, 0.9522, 0.6516], ["N", 0.3318, 0.1685, 0.6549], ["Sc", 0.7047, 0.2329, 0.9359], ["N", 0.1491, 0.7821, 0.959], ["O", 0.5557, 0.077, 0.8603], ["Si", 0.2589, 0.2783, 0.7331], ["O", 0.2031, 0.249, 0.8069], ["O", 0.1901, 0.6161, 0.9157], ["N", 0.388, 0.6088, 0.7193], ["Sc", 0.0097, 0.8184, 0.9364], ["O", 0.1546, 0.3063, 0.9603], ["Sc", 0.7549, 0.2803, 0.7318], ["O", 0.3458, 0.1818, 0.9595], ["O", 0.6767, 0.3712, 0.9621], ["Si", 0.1797, 0.6499, 0.6576], ["O", 0.3237, 0.6669, 0.6461], ["Si", 0.6022, 0.535, 0.885], ["Si", 0.4507, 0.5328, 0.6932], ["Sc", 0.2099, 0.8018, 0.7592], ["O", 0.3334, 0.6777, 0.9614], ["O", 0.5367, 0.9396, 0.8038], ["O", 0.9441, 0.6162, 0.7088], ["O", 0.1691, 0.6092, 0.6917], ["Si", 0.0779, 0.943, 0.7295], ["Si", 0.6789, 0.512, 0.948], ["O", 0.0124, 0.1687, 0.8512], ["Sc", 0.533, 0.8804, 0.8443], ["N", 0.9987, 0.8516, 0.8484], ["O", 0.8168, 0.2137, 0.6436], ["N", 0.2748, 0.4303, 0.8442], ["N", 0.9162, 0.8807, 0.7093], ["Sc", 0.2494, 0.7683, 0.8859], ["O", 0.2264, 0.0045, 0.9219], ["Sc", 0.988, 0.306, 0.6699], ["Si", 0.6642, 0.6595, 0.6616], ["Si", 0.9054, 0.7677, 0.878], ["O", 0.4277, 0.8296, 0.7532], ["O", 0.0295, 0.1918, 0.9117], ["O", 0.0425, 0.4176, 0.7986], ["Si", 0.5031, 0.9785, 0.7732], ["O", 0.3895, 0.3442, 0.7564], ["O", 0.8612, 0.4509, 0.7648], ["Sc", 0.6515, 0.9582, 0.6809], ["O", 0.0519, 0.8473, 0.7587], ["Sc", 0.438, 0.169, 0.8696], ["O", 0.8051, 0.6256, 0.8053], ["O", 0.7227, 0.098, 0.9049], ["Sc", 0.0161, 0.3369, 0.9356], ["N", 0.6526, 0.8642, 0.7197], ["O", 0.0181, 0.9839, 0.9604], ["O", 0.8241, 0.652, 0.9601], ["Sc", 0.742, 0.784, 0.8274], ["O", 0.5673, 0.3979, 0.7984], ["N", 0.5023, 0.144, 0.9106], ["Si", 0.0199, 0.5216, 0.7779], ["O", 0.8997, 0.913, 0.7977], ["N", 0.1278, 0.5738, 0.7457], ["Sc", 0.0795, 0.0703, 0.7865], ["Sc", 0.3347, 0.9811, 0.6803], ["O", 0.0376, 0.5022, 0.6464], ["O", 0.7231, 0.9221, 0.8534], ["Sc", 0.9792, 0.7536, 0.6764], ["Si", 0.0367, 0.5447, 0.7134], ["O", 0.5412, 0.5138, 0.9594], ["Si", 0.4095, 0.5824, 0.8578], ["N", 0.1646, 0.796, 0.6523], ["N", 0.1711, 0.1073, 0.7441], ["N", 0.1541, 0.3064, 0.6508], ["Si", 0.8498, 0.5083, 0.8969], ["O", 0.4777, 0.0375, 0.9598], ["O", 0.6647, 0.8111, 0.6519], ["N", 0.6344, 0.6297, 0.6985], ["O", 0.6297, 0.8184, 0.9566], ["N", 0.7411, 0.6533, 0.8635], ["Si", 0.9627, 0.0098, 0.6822], ["Si", 0.1648, 0.9807, 0.8456], ["Si", 0.3802, 0.0785, 0.9388], ["Si", 0.241, 0.2416, 0.6695], ["O", 0.168, 0.3565, 0.7377], ["O", 0.6319, 0.3603, 0.7319], ["N", 0.808, 0.6601, 0.6505], ["Si", 0.5601, 0.0347, 0.8949], ["Sc", 0.9953, 0.7874, 0.8034], ["O", 0.5326, 0.3864, 0.8641], ["Si", 0.2555, 0.5234, 0.7453], ["O", 0.5444, 0.0341, 0.649], ["N", 0.9753, 0.6843, 0.8984]]}, "definitions": "The barrier for holes is the channel's valence edge less the insulator's, and that for electrons is the insulator's conduction edge less the channel's. By our own rule, the glass's valence edge passes over one filled level for every 20 anions, which in oxides usually puts it 0.2 to 0.7 eV under the highest, and with nitrogen can put it further. Its conduction edge passes over up to as many empty levels that are spread over fewer than ten atoms.", "run_times": ["r²SCAN and HSE06 on the channel's crystal (4 atoms): 11 s on 16 vCPUs (Intel Xeon).", "melt, quench and vibrations of the glass with PET-MAD, 6 runs (116 atoms): 2,148 to 4,333 s each on 4 vCPUs (AMD EPYC).", "r²SCAN relaxation of the glass in the DFT code, 6 runs (116 atoms): 137 to 401 s each on 16 vCPUs (AMD EPYC, Intel Xeon).", "levels of the glass in the DFT code, once with HSE06 and twice with dielectric-dependent PBE0, 6 runs (116 atoms): 233 to 393 s each on 16 vCPUs (AMD EPYC, Intel Xeon).", "melt and quench of the insulator on the channel with PET-MAD, 10 runs (297 atoms): 944 to 4,767 s each on 16 vCPUs (AMD EPYC, Intel Xeon).", "r²SCAN relaxation of the stack in the DFT code, 10 runs (387 atoms): 344 to 1,534 s each on 16 vCPUs (AMD EPYC, Intel Xeon)."]}